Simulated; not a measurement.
{"formula": "Mg2CdSe3", "space_group": "Cc", "property": "spontaneous polarisation and its reversal", "method": {"name": "r²SCAN+rVV10, by the Berry phase along a path from a relaxed non-polar structure, at 0 K", "program": "The DFT code, with our own scripts for that structure, the path, the branch and the barrier", "known_error": "The error of these figures isn't known, since our tests against measurement counted no such run."}, "notes": ["Of six far references that were found, DFT was given only the one that a learned potential, PET-OMat, chose after relaxing each itself. No value here is the potential's.", "References were sought only in the crystal's primitive cell. An antipolar order that needs a larger cell wasn't tried, and could lie far lower, even below the crystal.", "The search can miss a real ferroelectric, as in our tests it did NaNO₂, which reverses by turning its groups.", "The remaining notes are on the crystal's structure and ground state.", "The gap in r²SCAN+rVV10 is typically 20 to 30% too narrow, by our tests."], "caution": "Some of these results are doubtful; see the notes after them.", "values": {"spontaneous_polarisation_μC_per_cm2": null, "switching_barrier_upper_bound_meV_per_atom": null, "polar_well_depth_upper_bound_meV_per_atom": null, "ideal_switching_field_upper_bound_MV_per_cm": null}, "structure": {"cell": {"a": 7.327, "b": 12.691, "c": 7.33, "beta": 109.48}, "sites": [["Mg", "4a", 0, 0.0828, 0], ["Mg", "4a", 0.0017, 0.2488, 0.5], ["Cd", "4a", 0.0019, 0.415, 0.001], ["Se", "4a", 0.3707, 0.0874, 0.1184], ["Se", "4a", 0.373, 0.2552, 0.6287], ["Se", "4a", 0.385, 0.4168, 0.129]], "relaxed_in": "r²SCAN+rVV10", "starting_structure": "a calculated one from the Alexandria database"}, "ground_state": {"method": "r²SCAN+rVV10", "program": "dft", "energy_above_hull_meV_per_atom": 17, "magnetic_order": "none"}, "notes_on_the_results": {"notes": ["This run failed a check, so its figures are only in these notes, as calculated, and aren't given as values. The route that was found is so long and so high that it says little of the crystal's own polarisation.", "The polarisation came out as 51.7 μC/cm², along [−0.33 0 −1]. The polarisation is the change from the reference, a non-polar structure halfway to the reversed crystal, on the one branch that the Berry phase follows over 10 points of a path from there to the crystal, which are interpolated and not relaxed. It is the charge that this route carries, and one that moves other atoms, or turns whole molecules, can give another size or the opposite sign.", "Relaxed with its symmetry held, the reference has space group C2/c, and came out 290 meV per atom above the crystal.", "With its own axes and origin, it has a = 8.174 Å, b = 14.196 Å, c = 6.079 Å and beta = 110.06°, with Mg at 4e (0, 0.0744, 0.25), Mg at 4e (0, 0.7275, 0.25), Cd at 4e (0, 0.4934, 0.25), Se at 4e (0, 0.8974, 0.25) and Se at 8f (0.1765, 0.3772, 0.5876).", "From the reference to the crystal, the crystal's sites move along the polarisation by Mg1 +0.87, Mg2 +0.87, Cd +0.86, Se1 +1.17, Se2 −1.15 and Se3 −0.03 Å, measured from the mean of the Se atoms. The largest shift in any direction is 2.06 Å, of Se.", "Barrier to reversal: at most 642 meV per atom, at 46% of the way from the crystal to the reference. The points between the two are interpolated and not relaxed, so the hump may be far smaller or absent on a better path, and another route could be easier. Without the hump, the barrier would be the reference's own height.", "Ideal switching field: at most 513 MV/cm, from the path's steepest slope of the energy against the polarisation, with the whole crystal turning over at once. Real crystals switch at far lower fields, by moving the walls between domains, if they don't break down first.", "The path has a gap at every point that was calculated, and the reference's is 1.42 eV.", "The search found only far references, which take a large shear, or a shift of over 1.2 Å for some atom or 0.56 Å as a root mean square. A real crystal may well not switch by so long a route.", "A path with a barrier of over 300 meV per atom doesn't show that a field could reverse the crystal."]}, "run_times": {"this_property": ["The learned potential PET-OMat, screening of polarisation-switching paths (12 atoms, 6 paths): 21 s on 4 vCPUs (Intel Xeon).", "r²SCAN+rVV10 relaxation, 2 runs (12 atoms): 12 s (30 k-points, 5 steps) and 30 s (36 k-points, 20 steps) on 16 vCPUs (AMD EPYC).", "r²SCAN+rVV10 single point (12 atoms, 135 k-points): 10 s on 16 vCPUs (AMD EPYC).", "r²SCAN+rVV10 single point with band energies, 3 runs (12 atoms, 30 k-points): from 8 s (bands at 34 k-points) to 12 s (bands at 91 k-points) on 16 vCPUs (AMD EPYC), summing to 29 s.", "r²SCAN+rVV10 single point with Berry-phase polarisation, 10 runs (12 atoms, 150 k-points): 52 to 74 s each on 16 vCPUs (AMD EPYC), summing to 11 min.", "Together these used 3.2 vCPU-hours."]}}